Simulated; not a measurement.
{"formula": "CeH2CP2O6", "space_group": "C2/m", "property": "large polarons", "method": {"name": "r²SCAN+U (U = 1 eV on Ce), by Fröhlich's model and Feynman's solution of it, from the band masses, the Born charges and the vibrations at Γ", "program": "dft", "known_error": "In our tests on six simple semiconductors and halides, the electrons' coupling lay within 20% of the value that follows from measurements in five (listed by Devreese, arXiv:cond-mat/0004497) and was half of it in CuCl (whose measured phonon we took from memory), and holes, edges of d or f bands and compounds of Pb, Bi or Po weren't tested."}, "notes": ["A semilocal functional puts the empty 4f levels of Ce too low, which tends to make the screening too strong. An electron in those levels may really stay on one atom, which the model leaves out.", "Masses are in electron masses, at the polar phonons' energy from each band edge, and α is the Fröhlich coupling. The model leaves out short-range forces, which can trap a carrier whatever its α.", "Here k is in the reciprocal vectors of the cell that is given.", "The remaining notes are on the crystal's structure and ground state.", "In our tests on UO₂, CeO₂ and CeF₃, the gap in r²SCAN+U was about 1 to 3 eV too narrow (against the measured gaps in Chen and Kaltsoyannis, J. Phys. Chem. C 126, 11426, 2022; Lukens et al., Chemical Science, 2023; and Itoh et al., Journal of Luminescence, 2009)."], "structure": {"cell": {"a": 8.391, "b": 13.757, "c": 5.347, "beta": 113.01}, "sites": [["Ce", "4g", 0, 0.233, 0], ["H", "4i", 0.0916, 0, 0.7566], ["H", "4i", 0.3102, 0, 0.982], ["C", "4i", 0.2244, 0, 0.7662], ["P", "8j", 0.2471, 0.3849, 0.369], ["O", "8j", 0.055, 0.362, 0.2903], ["O", "8j", 0.1449, 0.1192, 0.3266], ["O", "8j", 0.1966, 0.1925, 0.7909]], "relaxed_in": "r²SCAN+U (U = 1 eV on Ce)", "starting_structure": "a calculated one from the Materials Project"}, "values": {"electron_frohlich_coupling": 19.0, "electron_polaron_binding_meV": null, "electron_polaron_mass_m_e": null, "hole_frohlich_coupling": null, "hole_polaron_binding_meV": null, "hole_polaron_mass_m_e": null, "mean_longitudinal_polar_phonon_meV": 57}, "ground_state": {"method": "r²SCAN+U", "program": "dft", "energy_above_hull_meV_per_atom": 124, "magnetic_order": "none"}, "notes_on_the_results": {"notes": ["ε∞ is 3.81 and ε₀ is 10.0, and 1/ε∞ − 1/ε₀, as a mean over directions, is 0.160. The longitudinal polar modes that screen most lie between 23 and 143 meV. One mean stands for them only roughly.", "Electrons, at the zone-boundary point k = (0, 1, 0): the conductivity mass is 35, and α uses ⟨√m⟩² = 61. Summed over the polar modes, α is 19.03, and with a mean phonon of 61 meV the length √(ħ/2mω) is 1.0 Å. The polaron is bound by 2500 meV, and its mass is 570000. With the band's anisotropy, the coupling is taken to add to the polaron's mass as α = 30.49 would in a round band. By direction and band, the masses run from about 16 to 230 or more, so one mass stands for them only roughly. The polaron's binding and mass count as no value, since so strongly coupled a carrier may well trap itself and hop, which a large polaron's model doesn't describe.", "Holes, at a point near k = (0.34, 0, 0.09): the conductivity mass is 2.8, and α uses ⟨√m⟩² = 4.0. Summed over the polar modes, α is 4.98, and with a mean phonon of 59 meV the length √(ħ/2mω) is 4.0 Å. The polaron is bound by 316 meV, and its mass is 53. With the band's anisotropy, the coupling is taken to add to the polaron's mass as α = 7.34 would in a round band. By direction and band, the masses run from about 1.6 to 41 or more, so one mass stands for them only roughly. The polaron's mass is unsure, since at so strong a coupling it rises steeply with any error in α, and the carrier may trap itself. None of these numbers for the holes counts as a value, since in r²SCAN+U another valley at a point near k = (0.25, 1, 0.11), or a flat stretch of the band, lies within 0.05 eV of their edge, and the model leaves that out."]}, "run_times": {"this_property": ["r²SCAN+U DFPT Γ-point phonons, permittivity and Born charges with their ground state (24 atoms, 63 k-points, 128-point k-mesh for the field's response in a reduced basis): 22 min on 16 vCPUs (Intel Xeon).", "r²SCAN+U single point with band energies, 4 runs (24 atoms, 175 k-points): from 10 s (bands at 34 k-points) to 43 s (bands at 196 k-points) on 16 vCPUs, summing to 1.9 min.", "Together these used 6.2 vCPU-hours."]}}